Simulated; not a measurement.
{"formula": "SrIn8Bi6", "space_group": "R-3", "property": "relaxed structure and formation energy", "method": {"name": "r²SCAN+rVV10", "program": "our DFT code"}, "notes": ["The values with spin–orbit coupling rest on a further run, with no atom moved. All the others leave it out. In our tests on six compounds, our DFT code and VASP differed by 0.01 eV per atom on average in the coupling's effect on the formation energy.", "The hull is built from a list of measured and predicted phases of these elements, in the same method. Most of those were relaxed by a learned potential and then loosely by DFT, which in a few left the potential's cell as it was.", "Without spin–orbit coupling, which lowers free atoms of Tl, Pb, Bi and Po, the cohesive energy is too high.", "The states at the Fermi level are averaged over about 0.1 eV.", "A label such as In1 counts that element's sites, in the structure's order.", "The formation energy is relative to fcc Sr (ferromagnetic in r²SCAN+rVV10, unlike the real metal; the moments lower that metal by about 8 meV per Sr atom), fcc In and rhombohedral Bi.", "Our list of phases has no other structure of this formula, so none was compared."], "values": {"formation_energy_eV_per_atom": -0.115, "energy_above_hull_meV_per_atom": 64, "cohesive_energy_eV_per_atom": 2.68, "band_gap_eV": 0.0, "states_at_fermi_level_per_eV_per_atom": 0.44, "unenhanced_sommerfeld_coefficient_mJ_per_K2_per_mol_of_atoms": 1.03, "density_g_per_cm3": 7.66, "volume_Å3_per_atom": 32.65, "magnetic_order": "none", "formation_energy_with_spin_orbit_eV_per_atom": -0.1, "band_gap_with_spin_orbit_eV": 0.0, "states_at_fermi_level_with_spin_orbit_per_eV_per_atom": 0.46, "dimensions_of_bonding": 3, "is_polar": false, "nearest_neighbours_Å": {"In–Bi": 3.06, "Sr–Bi": 3.5}, "neighbours": {"Sr": "6 Bi at 3.50 Å and 6 In at 3.80 Å", "In1": "6 Bi (3 at 3.29 and 3 at 3.30 Å) [octahedron, angles 78 to 100°]", "In2": "4 Bi at 3.06 to 3.12 Å, 3 In (1 at 3.58 and 2 at 3.65 Å) and 1 Sr at 3.80 Å", "Bi": "6 In at 3.06 to 3.30 Å and 1 Sr at 3.50 Å"}, "lowest_mixture_of_other_formulas": [{"formula": "InBi", "space_group": "F-43m", "share_of_atoms": 0.533, "formation_energy_eV_per_atom": -0.04, "structure_is_from": "the Materials Project"}, {"formula": "SrIn2Bi2", "space_group": "P6_3/mmc", "share_of_atoms": 0.333, "formation_energy_eV_per_atom": -0.474, "structure_is_by_analogy": true}, {"formula": "In", "share_of_atoms": 0.133}], "energy_above_that_mixture_meV_per_atom": 64}, "structure": {"cell": {"a": 8.843, "c": 21.691}, "sites": [["Sr", "3a", 0, 0, 0], ["In", "6c", 0, 0, 0.3364], ["In", "18f", 0.006, 0.3196, 0.1182], ["Bi", "18f", 0.0051, 0.3536, 0.9259]], "relaxed_in": "r²SCAN+rVV10", "before_relaxation": {"source": "a calculated one from the Alexandria database", "space_group": "R-3", "cell": {"a": 9.024, "c": 21.697}, "sites": [["Sr", "3a", 0, 0, 0], ["In", "6c", 0, 0, 0.3361], ["In", "18f", 0.0053, 0.3215, 0.1173], ["Bi", "18f", 0.005, 0.3521, 0.9279]]}}, "notes_on_the_results": {"notes": ["DFT reaches this structure both by itself and after a learned potential has taken the relaxation's first steps. No distortion of lower symmetry was looked for, except any that an order of spins or orbitals brings, so the crystal may be unstable against one.", "The InBi in the mixture lies 13 meV per atom below a measured form, which is in space group P4/nmm (COD 9008957).", "No moments survive from a start with parallel spins."], "on_the_method": {"known_error": "On compounds with a large volume per atom in our tests, it missed measured formation enthalpies by 0.06 eV per atom and volumes by 1.7% on average. Its competing phases and elements may have used any of our builds. Put on one zero, their energies agreed within 0.13 meV per atom in nine of ten, but about one magnetic run in fifty ended in another state."}}, "run_times": {"relaxation_and_ground_state": ["The learned potential PET-MAD, first guess at the structure, which DFT may not use (15 atoms): 11 s on 4 vCPUs (AMD EPYC).", "Our DFT code, r²SCAN+rVV10 single point, 3 runs (15 atoms): from 20 s (4×4×4 k-mesh, light settings) to 32 s (3×3×3 k-mesh, spin-polarised) on 4 vCPUs (Intel Xeon), summing to 83 s.", "Our DFT code, r²SCAN+rVV10 single point, 2 runs (15 atoms): 10 s (6×6×6 k-mesh) and 13 s (4×4×4 k-mesh, spin-polarised, light settings) on 16 vCPUs (Intel Xeon).", "Our DFT code, r²SCAN+rVV10 relaxation, 3 runs (15 atoms): from 9 s (3×3×3 k-mesh, 5 steps) to 27 s (98 k-points, 8 steps) on 16 vCPUs, summing to 47 s.", "Our DFT code, r²SCAN+rVV10 single point with band energies (15 atoms, 98 k-points, bands at 88 k-points): 23 s on 16 vCPUs (Intel Xeon).", "Our DFT code, r²SCAN+rVV10 single point with density of states (15 atoms, 50 k-points, 400-point k-mesh for the density of states): 16 s on 16 vCPUs (Intel Xeon).", "Our DFT code, r²SCAN+rVV10+SOC single point with density of states (15 atoms, 50 k-points, 400-point k-mesh for the density of states): 61 s on 16 vCPUs (Intel Xeon).", "Together these used 52 vCPU-minutes."]}}